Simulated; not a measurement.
{"formula": "MgWPd6", "space_group": "P4/mmm", "property": "plasma frequency and Fermi velocity", "method": {"name": "r²SCAN", "program": "The DFT code and BoltzTraP2 26.3.1", "known_error": "In our tests on 28 metals, its plasma frequencies missed the measured ones by 13% in the median and were mostly too high, most of all in the magnets Fe and FeSn, at 1.7 and 2.6 times the measured."}, "notes": ["BoltzTraP2 interpolated the bands from 1085 irreducible k-points. The sums over the Fermi surface are at 300 K, without spin–orbit coupling. The plasma frequency is Drude's, unscreened. All electrons are taken to have one mean free path λ, which isn't calculated. Correlations that make electrons heavier are left out."], "caution": "The crystal's structure or ground state is in some doubt; see the notes after the results.", "structure": {"cell": {"a": 3.908, "c": 7.853}, "sites": [["Mg", "1a", 0, 0, 0], ["W", "1b", 0, 0, 0.5], ["Pd", "1c", 0.5, 0.5, 0], ["Pd", "1d", 0.5, 0.5, 0.5], ["Pd", "4i", 0, 0.5, 0.2606]], "relaxed_in": "r²SCAN", "starting_structure": "a calculated one from the Alexandria database"}, "values": {"plasma_frequency_eV": 2.36, "rms_fermi_velocity_1e5_m_per_s": 3.2, "resistivity_times_mean_free_path_1e-16_ohm_m2": 33.2, "lowest_plasma_frequency_eV": 1.74, "highest_plasma_frequency_eV": 2.62, "resistivity_times_mean_free_path_along_best_axis_1e-16_ohm_m2": 26.5, "resistivity_times_mean_free_path_along_worst_axis_1e-16_ohm_m2": 66.3}, "ground_state": {"method": "r²SCAN", "program": "dft", "energy_above_hull_meV_per_atom": 13, "magnetic_order": "none"}, "notes_on_the_results": {"notes": ["The plasma frequency is 2.62 eV in the ab plane and 1.74 along c, with a root mean square of 2.36. On their own k-mesh, these sums have 0.31 states per eV and atom at the Fermi level.", "The resistivity times λ is 26.5 × 10⁻¹⁶ Ω m² in the ab plane and 66.3 along c, with a harmonic mean of 33.2.", "The remaining notes are on the crystal's structure and ground state.", "The crystal lies 13 meV per atom above another structure of this formula, one built by analogy with a form of MgPd₆Sb, in space group P4/mmm too but with its atoms arranged differently."]}, "run_times": {"this_property": ["r²SCAN single point with band energies, 2 runs (8 atoms, 384 k-points): 17 s (bands at 72 k-points) and 19 s (bands at 168 k-points) on 4 vCPUs (AMD EPYC).", "r²SCAN single point with band energies, 5 runs (8 atoms, 384 k-points): from 9 s (bands at 320 k-points) to 22 s (bands at 1,085 k-points) on 16 vCPUs (AMD EPYC), summing to 66 s.", "BoltzTraP2, band interpolation and Boltzmann transport, 4 runs (8 atoms, 7 bands): from 4 s (72 irreducible k-points) to 10 s (1,085 irreducible k-points) on 4 vCPUs (Intel Xeon), summing to 24 s.", "Together these used 22 vCPU-minutes."]}}